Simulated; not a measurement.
{"material": "amorphous SiO₂/largely crystalline HfO₂ with an oxide layer of 75% Lu and 25% Ba", "family": "dipole layers between amorphous silica and largely crystalline hafnia", "design": {"dopant": "Lu", "codopant": "Ba", "share": 25}, "added_cations_1e14_per_cm2": {"Ba": 1.81, "Lu": 5.44}, "method": "Learned potentials made this structure. NEP89 quenched the two films, and PET-MAD relaxed them, and then, with every mass set to 25 u, melted the middle of the stack at 5000 K, held it at 3200 K for 4.5 ps, cooled it to 1400 K in 9 ps and then to 100 K, and relaxed it. r²SCAN at 500 eV (PAW, Γ point, dipole correction) then relaxed it for up to 12 steps, towards 0.12 eV/Å. Atoms tagged 0 stayed where the potentials put them, and those tagged 2 moved as one body. The undoped stacks' and crystalline oxides' values were calculated beforehand in the DFT code, with the same PAW files. A threshold shift is the vacuum step of a blank, which is the same stack with a layer of HfO₂, less this stack's.", "check_against_measurements": "This method missed its check: for six elements, differences between mean shifts were 0.32 V off, where 0.25 was allowed and predicting no change gives 0.44. That supports a large change's direction, and not its size. The other quantities are unchecked. No measured shift was compared for Ba. No measured shift was compared for Lu.", "limits": "There is no silicon channel, gate metal or fixed charge, and the layer was put at the interface by hand. The potentials have no explicit long-range electrostatics. PET-MAD's energies favour large dipoles more than r²SCAN's do, so it probably exaggerates differences between layers. The slab's free faces can set its gap. The melt's height is fixed by an assumed volume for each oxide, which the added thickness mostly repeats.", "note": "This is one small glass. Its step scatters from glass to glass by 0.6 to 1.2 V, depending on the layer, so only the mean of many is a prediction. A state's shares are as the DFT code divides it among the atoms, and another division would give other shares.", "zero_of_the_shifts": "The blank only adds HfO₂ to HfO₂, which should shift nothing, yet its vacuum step lies 0.26 ± 0.05 V from that of the stack with no layer, for an unknown cause. So the zero of these shifts is unsure by about that much, and those from the blank were mostly more negative than the measured ones.", "threshold_shift_of_all_cells_V": {"mean": -0.548, "standard_error": 0.073, "cells": 128, "mean_from_the_stack_with_no_layer": -0.284}, "r2SCAN": {"vacuum_step_hafnia_less_silica_eV": -2.338, "slab_gap_eV": 3.356, "highest_filled_state_shares": {"O": 0.95, "Si": 0.05, "Hf": 0.0, "Ba": 0.0, "Lu": 0.0}, "lowest_empty_state_shares": {"O": 0.43, "Si": 0.0, "Hf": 0.57, "Ba": 0.0, "Lu": 0.0}, "threshold_shift_V": 0.678, "largest_force_left_eV_per_angstrom": 0.15, "dopants": {"Ba": {"effective_coordination_number": 5.9, "oxygen_bond_angstrom": 2.808, "share_of_its_oxygens_on_Si": 0.54, "share_of_its_oxygens_on_Hf": 0.31}, "Lu": {"effective_coordination_number": 5.26, "oxygen_bond_angstrom": 2.189, "share_of_its_oxygens_on_Si": 0.23, "share_of_its_oxygens_on_Hf": 0.73}}, "Si_O_Si_bridges": 46, "oxygens_on_one_Si": 5, "O_O_bonds": 0}, "structure_from_the_learned_potentials": {"cell_angstrom": [10.5, 10.5, 29.0], "elements": "O O O O O O Si O O O O Si O Si O O O O O O Si Si O O O Si O O Si Si O O Si O O O Si Si O O O Si O Si O Si O O O O O Si Si Si O O Si Si O Si O Si O Si O O O Si O O O Si O Hf Hf O O Hf O Hf Hf O O Hf O O Hf O O O O O Hf Hf Hf O O O O O O Hf O Hf O O O Hf O Hf O Hf Hf Hf O O Hf O O O O O O Hf O O O O O O O O Hf O O O Hf Hf O O Hf Hf O O O O O O Ba Lu O Lu O O Lu Ba Lu Lu O O O Lu O", "tags": "0111001010010010101010111001010000101100101101000110011100100100110111011222112211222222211111112221222212221112211111212111122211211221212221111111111111111111111", "positions_angstrom": [[5.513, 0.102, 5.436], [9.595, 0.646, 9.63], [0.359, 6.245, 12.623], [6.445, 7.003, 9.99], [1.048, 9.253, 6.199], [4.401, 6.578, 8.324], [4.518, 3.211, 9.664], [0.268, 1.223, 5.394], [5.694, 1.258, 12.639], [9.171, 1.807, 7.381], [7.974, 6.078, 5.266], [4.393, 1.95, 13.348], [6.774, 4.021, 6.245], [9.333, 6.546, 8.008], [7.92, 0.865, 11.637], [2.059, 8.61, 8.513], [7.753, 7.266, 12.142], [5.366, 3.629, 8.326], [9.098, 6.669, 9.651], [2.837, 3.448, 8.886], [5.188, 7.636, 9.226], [8.251, 4.642, 6.045], [4.282, 4.499, 10.661], [8.222, 9.029, 10.291], [4.512, 1.895, 14.973], [6.03, 10.327, 8.45], [4.247, 4.987, 6.282], [6.162, 0.183, 10.006], [10.263, 1.562, 8.533], [2.541, 8.703, 10.055], [8.074, 7.434, 7.453], [4.642, 2.486, 6.027], [9.298, 1.867, 5.76], [9.106, 3.44, 5.323], [10.122, 9.903, 11.86], [2.879, 0.58, 5.935], [6.424, 1.364, 11.12], [1.562, 6.06, 11.576], [4.71, 0.629, 7.909], [7.489, 8.835, 5.34], [2.525, 9.449, 16.504], [4.408, 0.924, 6.319], [1.701, 7.634, 11.0], [2.714, 1.186, 11.171], [7.22, 0.104, 7.396], [4.312, 4.887, 12.196], [5.75, 8.758, 8.212], [9.016, 5.047, 7.434], [2.831, 7.26, 6.378], [1.582, 2.33, 11.019], [2.32, 10.178, 10.696], [1.318, 0.357, 6.315], [1.547, 7.996, 7.105], [1.535, 3.471, 9.807], [2.925, 5.726, 12.438], [1.287, 4.952, 10.458], [7.268, 7.373, 6.02], [4.265, 6.544, 6.702], [5.644, 7.941, 13.891], [5.257, 3.793, 6.714], [1.049, 0.831, 7.852], [6.613, 6.766, 13.287], [5.643, 7.14, 6.06], [7.098, 10.354, 5.784], [3.987, 1.751, 10.368], [4.1, 8.295, 10.237], [0.276, 7.023, 7.388], [8.988, 10.356, 10.875], [4.214, 3.57, 13.183], [0.185, 3.041, 9.036], [8.124, 0.929, 5.122], [7.911, 7.462, 10.509], [0.484, 1.972, 17.989], [0.492, 1.835, 23.447], [0.492, 7.09, 23.445], [5.745, 2.988, 23.868], [9.274, 1.975, 19.906], [5.976, 3.432, 18.513], [9.246, 8.239, 23.87], [9.243, 9.675, 22.341], [0.436, 0.714, 19.661], [9.262, 6.948, 19.798], [2.237, 8.237, 23.871], [7.492, 7.091, 23.45], [7.492, 0.585, 21.86], [3.992, 0.585, 21.858], [2.242, 4.424, 22.348], [5.743, 8.239, 23.878], [9.243, 5.797, 23.819], [5.777, 4.742, 20.145], [5.876, 2.05, 20.075], [6.108, 4.28, 16.629], [2.354, 8.702, 18.553], [4.186, 3.97, 16.039], [7.571, 0.799, 19.715], [0.313, 9.65, 18.181], [7.496, 3.312, 22.054], [3.992, 5.837, 21.863], [0.495, 5.828, 21.866], [5.405, 9.386, 16.339], [0.494, 3.302, 22.056], [3.992, 7.088, 23.45], [5.739, 0.547, 23.815], [2.241, 9.672, 22.34], [4.011, 10.039, 18.493], [0.492, 8.552, 22.047], [2.245, 5.795, 23.82], [5.744, 4.428, 22.344], [7.497, 2.08, 18.014], [4.151, 0.998, 19.832], [4.027, 7.537, 17.895], [5.742, 9.676, 22.346], [9.246, 4.426, 22.347], [7.269, 6.198, 19.818], [5.684, 7.389, 20.012], [7.87, 4.612, 18.688], [2.045, 3.424, 18.437], [5.821, 10.011, 20.165], [2.24, 2.984, 23.876], [9.292, 4.166, 16.297], [3.993, 3.31, 22.059], [0.275, 4.495, 18.647], [2.23, 4.727, 20.154], [5.702, 8.741, 18.408], [4.47, 2.022, 17.896], [9.241, 0.545, 23.814], [3.993, 8.559, 22.061], [0.492, 0.578, 21.862], [7.555, 9.821, 18.215], [9.232, 9.898, 20.199], [7.491, 5.838, 21.866], [2.106, 9.971, 20.186], [9.062, 8.481, 18.426], [9.243, 2.987, 23.873], [5.74, 5.797, 23.818], [9.305, 7.562, 16.694], [7.493, 1.841, 23.443], [0.744, 6.191, 19.681], [7.492, 8.559, 22.059], [2.241, 0.542, 23.812], [3.991, 1.837, 23.444], [9.29, 3.162, 17.997], [3.95, 4.458, 18.12], [5.644, 5.658, 12.606], [1.099, 7.16, 17.906], [1.821, 7.814, 14.565], [3.103, 1.129, 12.779], [7.514, 6.203, 14.483], [0.931, 5.185, 14.972], [3.907, 7.776, 15.398], [7.185, 7.24, 18.035], [0.414, 8.386, 12.968], [2.295, 3.377, 16.414], [6.136, 2.789, 10.487], [7.866, 5.738, 16.432], [7.394, 9.883, 14.417], [4.013, 0.442, 16.506], [3.992, 6.059, 19.657], [9.811, 9.249, 14.521], [2.324, 1.953, 19.774], [3.687, 5.679, 15.364], [0.548, 8.688, 16.043], [2.317, 7.36, 20.102]]}, "structure_after_r2SCAN": {"cell_angstrom": [10.5, 10.5, 29.0], "elements": "O O O O O O Si O O O O Si O Si O O O O O O Si Si O O O Si O O Si Si O O Si O O O Si Si O O O Si O Si O Si O O O O O Si Si Si O O Si Si O Si O Si O Si O O O Si O O O Si O Hf Hf O O Hf O Hf Hf O O Hf O O Hf O O O O O Hf Hf Hf O O O O O O Hf O Hf O O O Hf O Hf O Hf Hf Hf O O Hf O O O O O O Hf O O O O O O O O Hf O O O Hf Hf O O Hf Hf O O O O O O Ba Lu O Lu O O Lu Ba Lu Lu O O O Lu O", "tags": "0111001010010010101010111001010000101100101101000110011100100100110111011222112211222222211111112221222212221112211111212111122211211221212221111111111111111111111", "positions_angstrom": [[5.513, 0.102, 5.436], [9.738, 0.545, 9.642], [0.6, 6.495, 12.736], [6.483, 6.939, 9.954], [1.048, 9.253, 6.199], [4.401, 6.578, 8.324], [4.534, 3.182, 9.652], [0.268, 1.223, 5.394], [5.791, 1.204, 12.583], [9.171, 1.807, 7.381], [7.974, 6.078, 5.266], [4.542, 1.916, 13.325], [6.774, 4.021, 6.245], [9.333, 6.546, 8.008], [8.004, 0.833, 11.545], [2.059, 8.61, 8.513], [7.872, 7.204, 12.07], [5.366, 3.629, 8.326], [9.155, 6.642, 9.638], [2.837, 3.448, 8.886], [5.24, 7.614, 9.207], [8.251, 4.642, 6.045], [4.322, 4.475, 10.649], [8.156, 8.996, 10.138], [4.813, 1.892, 14.928], [6.03, 10.327, 8.45], [4.247, 4.987, 6.282], [6.169, 0.165, 10.0], [10.263, 1.562, 8.533], [2.631, 8.668, 10.012], [8.074, 7.434, 7.453], [4.642, 2.486, 6.027], [9.298, 1.867, 5.76], [9.106, 3.44, 5.323], [9.917, 9.589, 11.896], [2.879, 0.58, 5.935], [6.497, 1.34, 11.084], [1.66, 6.045, 11.621], [4.71, 0.629, 7.909], [7.489, 8.835, 5.34], [3.238, 9.421, 16.455], [4.408, 0.924, 6.319], [1.858, 7.526, 10.881], [2.771, 1.145, 11.2], [7.22, 0.104, 7.396], [4.425, 4.849, 12.182], [5.75, 8.758, 8.212], [9.016, 5.047, 7.434], [2.831, 7.26, 6.378], [1.61, 2.25, 11.037], [2.321, 10.06, 10.877], [1.318, 0.357, 6.315], [1.547, 7.996, 7.105], [1.553, 3.43, 9.848], [3.04, 5.683, 12.461], [1.291, 4.867, 10.605], [7.268, 7.373, 6.02], [4.265, 6.544, 6.702], [5.863, 7.978, 13.707], [5.257, 3.793, 6.714], [1.049, 0.831, 7.852], [6.764, 6.722, 13.213], [5.643, 7.14, 6.06], [7.098, 10.354, 5.784], [3.984, 1.693, 10.318], [4.193, 8.345, 10.221], [0.276, 7.023, 7.388], [8.986, 10.239, 10.794], [4.333, 3.521, 13.145], [0.183, 3.019, 9.092], [8.124, 0.929, 5.122], [7.954, 7.422, 10.452], [1.164, 1.933, 17.928], [1.205, 1.748, 23.366], [1.206, 7.002, 23.365], [6.458, 2.901, 23.788], [9.962, 1.907, 19.834], [6.657, 3.34, 18.434], [9.959, 8.152, 23.789], [9.956, 9.588, 22.261], [1.127, 0.651, 19.582], [9.945, 6.88, 19.718], [2.951, 8.15, 23.791], [8.205, 7.004, 23.37], [8.205, 0.498, 21.78], [4.705, 0.498, 21.778], [2.956, 4.337, 22.268], [6.456, 8.152, 23.797], [9.956, 5.71, 23.738], [6.478, 4.657, 20.073], [6.58, 1.968, 20.006], [6.726, 4.181, 16.537], [3.036, 8.625, 18.49], [4.755, 3.945, 15.99], [8.28, 0.71, 19.634], [1.002, 9.647, 18.091], [8.209, 3.224, 21.973], [4.706, 5.75, 21.783], [1.209, 5.741, 21.785], [6.136, 9.264, 16.27], [1.207, 3.215, 21.976], [4.705, 7.0, 23.369], [6.453, 0.46, 23.735], [2.955, 9.585, 22.26], [4.725, 9.938, 18.441], [1.206, 8.465, 21.966], [2.958, 5.708, 23.739], [6.457, 4.341, 22.264], [8.19, 1.998, 17.938], [4.856, 0.915, 19.754], [4.688, 7.45, 17.83], [6.455, 9.589, 22.266], [9.959, 4.339, 22.267], [7.975, 6.109, 19.734], [6.402, 7.304, 19.919], [8.534, 4.529, 18.587], [2.689, 3.363, 18.411], [6.537, 9.925, 20.089], [2.954, 2.897, 23.796], [9.897, 4.138, 16.209], [4.706, 3.223, 21.979], [0.906, 4.435, 18.635], [2.917, 4.658, 20.089], [6.416, 8.652, 18.317], [5.157, 1.932, 17.838], [9.955, 0.458, 23.733], [4.707, 8.472, 21.98], [1.205, 0.491, 21.782], [8.272, 9.712, 18.162], [9.949, 9.814, 20.122], [8.205, 5.751, 21.785], [2.803, 9.888, 20.108], [9.793, 8.379, 18.291], [9.956, 2.9, 23.793], [6.454, 5.71, 23.738], [9.961, 7.63, 16.452], [8.206, 1.754, 23.362], [1.414, 6.13, 19.638], [8.205, 8.472, 21.979], [2.954, 0.455, 23.732], [4.705, 1.75, 23.364], [9.959, 3.114, 17.893], [4.626, 4.366, 18.074], [5.782, 5.587, 12.59], [1.65, 7.156, 17.895], [2.409, 7.869, 14.48], [3.212, 1.11, 12.797], [7.654, 6.252, 14.469], [1.519, 5.308, 14.984], [4.455, 7.756, 15.345], [7.901, 7.135, 17.93], [1.061, 8.668, 12.81], [2.856, 3.479, 16.408], [6.143, 2.757, 10.467], [8.406, 5.66, 16.304], [8.137, 9.606, 14.124], [4.784, 0.341, 16.446], [4.691, 5.982, 19.571], [10.659, 9.662, 14.423], [3.026, 1.866, 19.71], [4.286, 5.656, 15.302], [1.212, 8.85, 15.926], [3.014, 7.281, 20.029]]}, "run_times": ["melt and quench of 2 cells with the learned potential PET-MAD, 64 runs (163 atoms): 1,997 to 6,034 s each on 4 vCPUs (AMD EPYC, Intel Xeon).", "r²SCAN relaxation, 128 runs (163 atoms): 150 to 2,032 s each on 16 vCPUs (AMD EPYC, Intel Xeon).", "HSE06 single point, 4 runs (163 atoms): 460 to 1,134 s each on 16 vCPUs (AMD EPYC, Intel Xeon)."]}